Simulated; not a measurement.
{"formula": "La3GaTe6", "space_group": "Cmc2_1", "property": "electric field gradients and quadrupole couplings", "method": {"name": "r²SCAN+rVV10", "program": "dft", "known_error": "In our tests on 74 crystals, 83 quadrupole couplings of various elements lay typically 10% from the measured ones, and within 25% four times in five, though small ones can be far off."}, "notes": ["The gradients are for atoms at rest. Vzz is the tensor's principal value of largest size. A coupling is the size of eQVzz/h, for the isotope's tabulated quadrupole moment Q (Stone, IAEA, INDC(NDS)-0833, 2021). A site's number counts its element's sites in the structure's order.", "Spin–orbit coupling is left out, which can move the gradients at and beside Te. In our tests it moved some heavy elements' by next to nothing, and Bi's in Bi₂Se₃ by over half.", "The remaining notes are on the crystal's structure and ground state.", "Without spin–orbit coupling, a narrow gap in r²SCAN+rVV10 of a compound of Sb, Te, Hg or Tl can be too wide as well as too narrow.", "With spin–orbit coupling a gap in r²SCAN+rVV10 is usually too narrow, so it needn't be nearer the real one than the gap without."], "caution": "The crystal's structure or ground state is in some doubt; see the notes after the results.", "values": {"sites": {"La1": {"Vzz_1e21_V_per_m2": -5.44, "asymmetry": 0.61, "isotope": "139La", "quadrupole_coupling_size_MHz": 27.1, "highest_NQR_line_MHz": 5.58}, "La2": {"Vzz_1e21_V_per_m2": -6.38, "asymmetry": 0.4, "isotope": "139La", "quadrupole_coupling_size_MHz": 31.8, "highest_NQR_line_MHz": 6.69}, "Ga": {"Vzz_1e21_V_per_m2": 2.54, "asymmetry": 0.16, "Vzz_axis": "along b", "isotope": "69Ga", "quadrupole_coupling_size_MHz": 10.5, "highest_NQR_line_MHz": 5.27}, "Te1": {"Vzz_1e21_V_per_m2": 38.2, "asymmetry": 0.12}, "Te2": {"Vzz_1e21_V_per_m2": 22.6, "asymmetry": 0.16}, "Te3": {"Vzz_1e21_V_per_m2": -3.19, "asymmetry": 0.72}, "Te4": {"Vzz_1e21_V_per_m2": 31.2, "asymmetry": 0.3}}}, "structure": {"cell": {"a": 12.512, "b": 15.355, "c": 7.444}, "sites": [["La", "4a", 0, 0.0983, 0], ["La", "8b", 0.1809, 0.4031, 0.1084], ["Ga", "4a", 0, 0.2974, 0.6476], ["Te", "4a", 0, 0.279, 0.2979], ["Te", "4a", 0, 0.4584, 0.7867], ["Te", "8b", 0.1624, 0.0364, 0.3034], ["Te", "8b", 0.1681, 0.2361, 0.8176]], "relaxed_in": "r²SCAN+rVV10", "starting_structure": "a calculated one from the Alexandria database"}, "ground_state": {"method": "r²SCAN+rVV10", "program": "dft", "energy_above_hull_meV_per_atom": 52, "magnetic_order": "none"}, "notes_on_the_results": {"notes": ["By Löwdin's projections, Ga's p orbital along the axis of Vzz holds 0.61 electrons, and the two across it 0.64 each on average. These counts move charge from anions to cations, so they compare only between sites with like neighbours, and to about 0.03 electron. In our tests an imbalance of under 0.2 electron followed the gradient poorly.", "The remaining notes are on the crystal's structure and ground state.", "The ground state's band edges weren't searched for again with spin–orbit coupling, so its gap with that may be too wide."]}, "run_times": {"this_property": ["r²SCAN+rVV10 single point with electric field gradients (20 atoms, 54 k-points): 32 s on 16 vCPUs (AMD EPYC).", "r²SCAN+rVV10 single point (20 atoms, 54 k-points): 40 s on 16 vCPUs (AMD EPYC).", "Together these used 19 vCPU-minutes."]}}